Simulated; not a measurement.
{"step": "Ru(cymene)(chd)* → Ru(cyclo[C(C(CH3)2)CHCHC(CH3)CHCH])(chd)* + H*", "covered_by": "H*, 8 in the cell, or 5.0 a nm²", "abbreviations": {"cymene": "p-cymene, C10H14", "chd": "1,3-cyclohexadiene, C6H8"}, "face": "Ru(0001)", "about": "Part of a network of reactions for the thermal atomic layer deposition of Ru on itself. The slab was cut from the crystal at rev-vdW-DF2's lattice (a = 2.711, c = 4.276 Å), and is 6.4 Å thick, with its lowest 50% of atoms held. In rev-vdW-DF2's tests of this slab with Cl, CO and an adatom, a finer k-mesh than the energies' moved an energy of adsorption by up to 0.01 eV (0.5%), a wider cell (where the site was the same) by 0.01 eV (0.6%), and more held layers by 0.07 eV (3.3%), where the percentages are of those energies' mean size.", "method": "Plane-wave PAW DFT in our DFT code. rev-vdW-DF2 made the structures and vibrations, from starts that learned potentials proposed, and r²SCAN+rVV10, optB88-vdW and RPBE are single points on those structures. optB88-vdW is close kin to rev-vdW-DF2, so their agreement shows little. RPBE has no dispersion, so it binds large fragments too weakly, to the slab and to each other. A star marks what is adsorbed. Energies are electronic, with no zero-point energy unless they say so. PET-MAD ran with D3 dispersion. The slab is Ru100, with its lowest 50 atoms held, in a cell of 1.59 nm² by 27.5 Å, with a dipole correction. Its k-mesh is 2×2 shifted for structures and 3×3 shifted for energies, which are extrapolated from a Gaussian smearing of 0.2 eV. Each energy had a search for lower electronic states. rev-vdW-DF2's also tested for a magnet, and the other methods have spin only where it found one. In a bond or a structure the slab's atoms are marked (s) and the layer's (l), and z is from the slab's highest atom under the layer alone. Atoms count as bonded within 1.22 times the sum of their covalent radii plus 0.1 Å, and hollows of different stacking aren't told apart. Wavenumbers are with the slab held still, so by the reduced mass the stretch of a bond to one of its atoms is too low, by up to about half where that atom is much the lighter. The layer is held still too, so the stretch of a heavy atom's bond to one of its light atoms can be several times too low. The layer's copies are spectators, and whatever the equation names is added to them. Every structure has that same count, which stay whole on the slab but are arranged anew, and its energy is taken against the layer alone, as its own search arranged it, which needn't be the lowest way. What is added can squeeze the spectators into the rest of a small cell, which can cost more than on a wide face at this coverage. Only a metal atom that is added, bare or in a complex, may bond to spectators, and not if one of its ligands is their like. Any other bond to one counts as another species, and so as another step. Whether such a layer would form, or last at a process's temperature, isn't tested here. Each reactant and product is at its lowest found, in a cell of its own with the whole layer. But Ru(cymene)(chd)* was sought by landing the free molecule, so a lower form may lie behind a barrier. A path may pass through such a form, and the values still count from the given one.", "the_layer_alone_in_rev-vdW-DF2": {"copies_by_their_bonds": {"H to 3 Ru": 8}}, "search": "The learned potential PET-MAD began 18 scans and 40 guesses with the bonds half made, tried tops in 64 further arrangements of the spectators, and refined the lowest. DFT tried 3 of its lowest paths, and a lower one may exist. Moves between sites, of the spectators too, are taken to be faster than the step.", "known_errors": ["Against 15 barriers of small molecules on Ru, Rh, Ir and NiAl, derived from measurements (three are those of functionals that match molecular beams, one of them RPBE), the mean absolute error was 0.41 eV (46% of the mean size) in rev-vdW-DF2, 0.50 (55%) in r²SCAN+rVV10, 0.35 (39%) in optB88-vdW and 0.16 (18%) in RPBE. On average rev-vdW-DF2 put the 7 from the gas 0.56 eV (77%) too low, the 5 splittings on the surface 0.29 eV (31%) too low and the 3 recombinations 0.28 eV (22%) too high. In rev-vdW-DF2, 29 differences between them of over 0.2 eV (0.87 on average) were 58% off, and 86% had the right sign. So rev-vdW-DF2 missed our pass mark (0.2 eV and 25%, with differences under 50% off and 85% right in sign). RPBE met it. Trends between faces are barely tested. No measured case had a halogen, a precursor or a large ligand, or was on Mo or a silicide.", "In all 26 whole reactions that were checked against tabulated enthalpies (of metal halides, carbonyls and RuO₄), all four methods put the way from the gaseous precursor to the film too far uphill, by a mean 1.6 to 1.9 eV a molecule (47% to 57% of the mean size). Their spread doesn't show this error, and how it's shared among the steps is unknown.", "That check is of clean faces. Among spectators only two values were checked, water's binding among O on Ru and CO's barrier to burning among O on Rh (with 0.44 of a layer, against the measured 0.5), and the mean absolute error was 0.18 eV (20% of the mean size) in rev-vdW-DF2, 0.33 (37%) in r²SCAN+rVV10, 0.18 (21%) in optB88-vdW and 0.27 (30%) in RPBE. These are too few for a pass.", "A lower arrangement may exist. A fragment that is no step's reactant has seldom had such a start.", "Of 161 random states and tops on covered faces, a search twice as long from another seed found one lower by over 0.1 eV for 29 (18%), by 1.12 eV at most, and only a higher one for 25. It found one for 1 of the 2 that had none.", "In 14 random cases with no spin in the narrower cells, VASP's r²SCAN+rVV10 gave the saddles' heights over their two ends within 0.008 eV of this program's on average (1.0% of their mean size), and 0.04 eV at worst."], "outcome": "The top is a saddle that was converged on DFT's forces, with a negative curvature along its mode. DFT relaxations from its two sides gave the structures before and after it. Those could stop at 0.05 eV/Å, so either may be a shelf and no true minimum.", "top_above_the_reactants_eV": {"covered": {"rev-vdW-DF2": 0.29, "r²SCAN+rVV10": 0.29, "optB88-vdW": 0.39, "RPBE": 0.49, "range": "0.20 eV, 55% of their mean size (0.10 eV without RPBE)"}, "clean": {"rev-vdW-DF2": 0.25, "r²SCAN+rVV10": 0.25, "optB88-vdW": 0.34, "RPBE": 0.44}}, "top_above_the_free_molecule_eV": {"covered": {"rev-vdW-DF2": -1.43, "r²SCAN+rVV10": -1.91, "optB88-vdW": -1.28, "RPBE": 1.67, "range": "3.58 eV, 228% of their mean size (0.63 eV without RPBE)", "signs": "differ, but only by RPBE's"}, "clean": {"rev-vdW-DF2": -1.58, "r²SCAN+rVV10": -2.09, "optB88-vdW": -1.42, "RPBE": 1.48}}, "rise_of_the_top_from_the_clean_face_eV": {"rev-vdW-DF2": 0.16, "r²SCAN+rVV10": 0.17, "optB88-vdW": 0.14, "RPBE": 0.19, "range": "0.05 eV, 30% of their mean size (0.03 eV without RPBE)", "signs": "agree"}, "rates": {"about": "By transition-state theory, at kT/h over the highest in free energy of the top and the two sides, with no tunnelling, diffusion or count of equivalent paths. Where two fragments meet, a constant is per site, and is to be multiplied by both coverages. The adsorbate's atoms vibrate harmonically on a rigid slab, with imaginary modes and those under 50 cm⁻¹ raised to that, which understates the entropy of what is loosely bound. They leave out the layer's own vibrations and the entropy of its arrangements. The products apart have no energy here, so no rise to them is counted.", "°C": [200, 300, 400], "forward": {"rev-vdW-DF2_zero_point_change_to_the_top_eV": -0.13, "rev-vdW-DF2_prefactor_over_the_top_at_300_°C_per_s": "5.3e+12", "log10_rate_constant_per_s": {"rev-vdW-DF2": [10.9, 11.3, 11.6], "r²SCAN+rVV10": [11.0, 11.3, 11.6], "optB88-vdW": [9.9, 10.5, 10.9], "RPBE": [8.8, 9.5, 10.1], "range": [2.2, 1.8, 1.5], "range_without_RPBE": [1.1, 0.8, 0.7]}}, "from_the_gas": {"about": "Of an ideal gas that is trapped at every collision, and then either leaves or takes this step, on 15 sites a nm². It assumes a free way to where the path begins, which may be a ready hole in the layer, so the real chance may be orders of magnitude lower.", "collisions_per_site_and_s_at_10_Pa": [4500.0, 4100.0, 3800.0], "log10_chance_per_collision_if_the_way_in_is_free": {"rev-vdW-DF2": [0.0, 0.0, 0.0], "r²SCAN+rVV10": [0.0, 0.0, 0.0], "optB88-vdW": [0.0, 0.0, 0.0], "RPBE": [-22.0, -19.1, -17.0], "range": [22.0, 19.1, 17.0], "range_without_RPBE": [0.0, 0.0, 0.0]}}}, "in_rev-vdW-DF2": {"apart": {"Ru(cymene)(chd)*": "C to 1 Ru (×3); H to 1 Ru", "H*": "H to 3 Ru"}, "along_the_path": {"before": {"eV_against_the_top_on_the_structures_mesh": -0.25, "parting_C12–H13_Å": 1.15, "bonded": "C to 1 Ru (×3); H to 1 Ru"}, "top": {"eV_against_the_top_on_the_structures_mesh": 0.0, "parting_C12–H13_Å": 1.48, "bonded": "C to 1 Ru (×4); H to 1 Ru"}, "after": {"eV_against_the_top_on_the_structures_mesh": -0.53, "parting_C12–H13_Å": 2.34, "bonded": "C to 1 Ru (×4); H to 3 Ru"}}, "at_the_top": {"bonds_to_the_slab_Å": {"C6–Ru(s)": [2.3], "C9–Ru(s)": [2.24], "C12–Ru(s)": [2.42], "H13–Ru(s)": [1.69], "C22–Ru(s)": [2.23]}, "own_bonds_Å": {"Ru1–C6": 2.31, "C2–C6": 1.52, "Ru1–C7": 2.26, "C6–C7": 1.46, "Ru1–C9": 2.3, "C7–C9": 1.46, "Ru1–C11": 2.25, "C9–C11": 1.47, "C11–C12": 1.49, "C12–C14": 1.53, "C12–C18": 1.53, "Ru1–C22": 2.3, "C11–C22": 1.47, "Ru1–C24": 2.29, "C6–C24": 1.46, "C22–C24": 1.47, "Ru1–C26": 2.13, "Ru1–C28": 2.13, "C26–C28": 1.43, "Ru1–C30": 2.15, "C28–C30": 1.43, "C30–C32": 1.52, "C32–C35": 1.54, "Ru1–C38": 2.15, "C26–C38": 1.44, "C35–C38": 1.52}, "bader_charge_e": -0.2, "bader_charges_e": {"Ru1": 0.62, "C2": 0.03, "C6": -0.14, "C7": -0.15, "C9": -0.18, "C11": -0.08, "C12": -0.06, "C14": 0.02, "C18": 0.02, "C22": -0.19, "C24": -0.15, "C26": -0.1, "C28": -0.1, "C30": -0.1, "C32": 0.06, "C35": 0.06, "C38": -0.1}, "work_function_eV": {"the_layer_alone": 5.3, "with_it": 4.02}, "wavenumbers_cm-1": "830i 36 43 50 57 76 87 102 136 150 154 158 189 198 208 232 235 243 258 275 286 321 349 367 372 385 418 420 433 456 466 479 517 540 560 562 579 609 637 721 775 781 789 813 830 840 849 850 860 860 886 915 919 923 932 984 984 993 995 1005 1025 1031 1048 1057 1089 1095 1122 1127 1130 1158 1214 1220 1220 1238 1257 1270 1296 1308 1336 1341 1341 1359 1375 1382 1386 1391 1410 1411 1415 1417 1426 1429 1440 1443 1453 1811 2874 2878 2899 2912 2921 2943 2946 2960 2961 2988 2995 2997 3005 3008 3017 3020 3023 3061 3075 3081 3082", "to_the_nearest_spectators_Å": ["H5–H(l) 2.59", "H20–H(l) 2.63", "H3–H(l) 2.65"], "structure_Å": "Ru1 0.00 0.00 4.00; C2 2.50 -1.60 2.84; H3 3.44 -1.10 2.54; H4 2.48 -1.68 3.93; H5 2.53 -2.63 2.43; C6 1.30 -0.84 2.30; C7 -0.02 -1.46 2.27; H8 -0.09 -2.54 2.47; C9 -1.26 -0.70 2.21; H10 -2.17 -1.23 2.50; C11 -1.24 0.77 2.29; C12 -2.49 1.57 2.46; H13 -3.37 2.12 1.41; C14 -2.26 2.94 3.09; H15 -3.21 3.49 3.17; H16 -1.58 3.58 2.50; H17 -1.83 2.82 4.10; C18 -3.61 0.83 3.18; H19 -3.31 0.62 4.22; H20 -3.89 -0.12 2.69; H21 -4.52 1.45 3.20; C22 0.08 1.42 2.20; H23 0.18 2.46 2.50; C24 1.30 0.62 2.23; H25 2.24 1.14 2.42; C26 -0.31 1.00 5.86; H27 -0.84 1.96 5.92; C28 -1.01 -0.24 5.87; H29 -2.10 -0.29 5.93; C30 -0.18 -1.39 5.64; H31 -0.69 -2.33 5.45; C32 1.15 -1.51 6.36; H33 0.97 -1.83 7.41; H34 1.74 -2.32 5.91; C35 1.92 -0.17 6.32; H36 2.88 -0.29 5.79; H37 2.18 0.17 7.34; C38 1.10 0.90 5.62; H39 1.63 1.83 5.41; Ru(s) 1.49 -0.84 0.01; Ru(s) -1.24 -0.88 -0.02; Ru(s) -2.59 1.52 0.04; Ru(s) 0.14 1.54 -0.03; H(l) 4.23 -4.01 1.06; H(l) -5.28 -1.65 1.07; H(l) 5.56 -1.62 1.05"}}, "notes": ["In RPBE the reactant lies above the free molecule at this structure, so barriers and rates from that state mean little there."], "doubts": ["The barrier to getting through the layer from the gas has no estimate here, and may be what limits this step."], "run_times": ["a search for a fragment's layers with the learned potential PET-MAD (138 atoms): 2,236 s on 16 vCPUs (AMD EPYC).", "anneals by molecular dynamics, and relaxations with a learned potential, and not DFT (108 atoms): 97 s on one shared H100.", "relaxations with a learned potential, and not DFT (108 atoms): 1 s on one shared H100.", "rev-vdW-DF2 relaxation of a slab in our DFT code, 5 runs (108 atoms): 61 to 140 s each on 16 vCPUs (AMD EPYC).", "rev-vdW-DF2 single point on a slab in our DFT code, with a search for lower electronic states, 4 runs (108 to 147 atoms): 52 to 1,354 s each on 16 vCPUs (AMD EPYC, Intel Xeon).", "a search for a fragment's poses with the learned potential PET-MAD (139 atoms): 688 s on 16 vCPUs (AMD EPYC).", "a search for a step's saddles with the learned potential PET-MAD, 2 runs (139 to 147 atoms): 743 to 1,910 s each on 16 vCPUs (AMD EPYC, Intel Xeon).", "a search for a fragment's poses among spectators with the learned potential PET-MAD (147 atoms): 627 s on 16 vCPUs (Intel Xeon).", "rev-vdW-DF2 search for a saddle and its ends in our DFT code, with the learned potential PET-MAD choosing the steps (147 atoms): 6,227 s on 16 vCPUs (Intel Xeon).", "r²SCAN+rVV10 single point on a slab in our DFT code, with a search for lower electronic states, 2 runs (108 to 147 atoms): 416 to 831 s each on 16 vCPUs (AMD EPYC, Intel Xeon).", "optB88-vdW single point on a slab in our DFT code, with a search for lower electronic states, 2 runs (108 to 147 atoms): 87 to 493 s each on 16 vCPUs (AMD EPYC, Intel Xeon).", "RPBE single point on a slab in our DFT code, with a search for lower electronic states, 2 runs (108 to 147 atoms): 66 to 136 s each on 16 vCPUs (AMD EPYC).", "rev-vdW-DF2 force constants of an adsorbate by finite differences in our DFT code, 7 runs (147 atoms): 1,500 to 5,206 s each on 16 vCPUs (AMD EPYC, Intel Xeon)."]}